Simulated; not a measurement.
{"formula": "Ca8CuIn2", "space_group": "C2/m", "property": "plasma frequency and Fermi velocity", "method": {"name": "r²SCAN", "program": "The DFT code and BoltzTraP2 26.3.1", "known_error": "In our tests on 28 metals, its plasma frequencies missed the measured ones by 13% in the median and were mostly too high, most of all in the magnets Fe and FeSn, at 1.7 and 2.6 times the measured."}, "notes": ["BoltzTraP2 interpolated the bands from 4016 irreducible k-points. The sums over the Fermi surface are at 300 K, without spin–orbit coupling. The plasma frequency is Drude's, unscreened. All electrons are taken to have one mean free path λ, which isn't calculated. Correlations that make electrons heavier are left out."], "values": {"plasma_frequency_eV": 1.97, "rms_fermi_velocity_1e5_m_per_s": 2.6, "resistivity_times_mean_free_path_1e-16_ohm_m2": 35.8, "lowest_plasma_frequency_eV": 1.71, "highest_plasma_frequency_eV": 2.17, "resistivity_times_mean_free_path_along_best_axis_1e-16_ohm_m2": 29.6, "resistivity_times_mean_free_path_along_worst_axis_1e-16_ohm_m2": 45.4}, "structure": {"cell": {"a": 18.853, "b": 5.433, "c": 7.342, "beta": 109}, "sites": [["Ca", "4i", 0.0964, 0, 0.4326], ["Ca", "4i", 0.1558, 0, 0.9536], ["Ca", "4i", 0.2943, 0, 0.7069], ["Ca", "4i", 0.4773, 0, 0.2126], ["Cu", "2a", 0, 0, 0], ["In", "4i", 0.3199, 0, 0.2956]], "relaxed_in": "r²SCAN", "starting_structure": "a calculated one from the Alexandria database"}, "ground_state": {"method": "r²SCAN", "program": "dft", "energy_above_hull_meV_per_atom": 46, "magnetic_order": "none"}, "notes_on_the_results": {"notes": ["The plasma frequency is 2.17 eV at 24° from [10−1], 2.00 along b and 1.71 at 25° from [101], with a root mean square of 1.97. On their own k-mesh, these sums have 0.71 states per eV and atom at the Fermi level.", "The resistivity times λ is 29.6 × 10⁻¹⁶ Ω m² at 17° from [10−1], 35.8 along b and 45.4 at 32° from [101], with a harmonic mean of 35.8."]}, "run_times": {"this_property": ["r²SCAN single point with band energies, 10 runs (11 atoms, 144 k-points): from 13 s (bands at 70 k-points) to 71 s (bands at 2,008 k-points) on 16 vCPUs (AMD EPYC), summing to 6.0 min.", "BoltzTraP2, band interpolation and Boltzmann transport, 4 runs (11 atoms, 7 bands): from 2 s (70 irreducible k-points) to 6 s (1,352 irreducible k-points) on 4 vCPUs (AMD EPYC), summing to 13 s.", "BoltzTraP2, band interpolation and Boltzmann transport (11 atoms, 7 bands, 4,016 irreducible k-points): 35 s on 32 vCPUs (AMD EPYC).", "Together these used 1.9 vCPU-hours."]}}